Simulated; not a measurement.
{"material": "amorphous Si₈₈K₁₂ oxide", "nominal_atomic_percent": {"K": 4.26, "O": 64.54, "Si": 31.21}, "how_its_cells_were_made": "The learned potential PET-MAD-S 1.6 cooled 6 melts of about 100 atoms (starting temperature 4000 to 4500 K) at 89 to 99 K/ps, with its pressure corrected to DFT's, to 45% of their starting temperature, and then to 300 K in a few ps. VASP, in r²SCAN+rVV10 without spin, then relaxed each glass's atoms and volume at 0 K. Springs kept the hot anions from pairing. So fast a quench leaves more disorder than a real glass has, and the composition may really crystallise or unmix.", "cell": "Number 2 of 6. One cell's values scatter about the glass's.", "atoms_in_the_cell": {"K": 4, "O": 64, "Si": 31}, "structure": {"method": "A learned potential's quench, last relaxed in r²SCAN+rVV10 by our DFT code.", "cubic_cell_side_angstrom": 11.349, "positions_angstrom": {"K": [[2.86, 4.32, 0.68], [10.49, 4.72, 0.41], [3.15, 3.43, 5.7], [1.81, 11.07, 1.66]], "O": [[3.95, 8.98, 8.92], [2.54, 1.21, 10.27], [7.71, 1.72, 4.02], [11.33, 0.55, 9.92], [9.21, 7.91, 10.37], [1.25, 2.08, 8.05], [1.53, 10.75, 5.73], [3.23, 2.02, 1.97], [4.64, 7.99, 11.25], [3.29, 6.6, 6.63], [5.04, 2.4, 4.01], [9.25, 6.78, 1.5], [7.99, 4.35, 7.37], [8.44, 2.44, 1.61], [9.68, 3.49, 5.57], [10.35, 8.4, 5.75], [0.92, 5.1, 2.12], [3.81, 9.85, 6.49], [11.25, 6.37, 4.33], [2.15, 8.76, 10.92], [5.75, 2.92, 1.67], [6.4, 2.62, 6.13], [0.18, 9.33, 9.38], [6.77, 6.77, 0.55], [5.8, 9.3, 3.61], [0.73, 3.88, 4.49], [4.01, 10.57, 11.02], [8.15, 8.3, 7.99], [10.91, 11.11, 7.49], [7.17, 3.45, 11.0], [9.82, 5.97, 6.51], [5.93, 6.49, 9.45], [7.05, 7.02, 3.2], [0.25, 1.67, 5.67], [5.4, 4.66, 7.55], [6.75, 7.94, 5.71], [4.69, 7.04, 4.41], [10.28, 2.16, 3.42], [3.4, 5.96, 8.92], [5.15, 1.59, 10.64], [10.48, 3.89, 8.05], [8.94, 9.19, 3.63], [2.46, 5.75, 4.25], [5.85, 0.18, 5.03], [4.84, 4.13, 10.02], [8.27, 10.02, 6.04], [0.92, 6.9, 6.74], [8.34, 9.08, 1.06], [10.42, 10.89, 4.91], [9.08, 0.09, 2.34], [5.32, 0.36, 2.46], [3.53, 10.63, 4.02], [0.74, 3.22, 10.04], [1.27, 6.97, 9.13], [2.44, 8.38, 4.79], [7.62, 4.83, 1.95], [6.12, 9.84, 7.54], [6.53, 2.58, 8.67], [10.62, 9.32, 1.52], [6.82, 8.89, 10.13], [1.65, 4.67, 7.73], [4.31, 0.17, 8.56], [11.3, 7.45, 0.03], [9.12, 10.36, 9.36]], "Si": [[8.33, 8.9, 9.49], [2.1, 6.3, 7.83], [0.84, 8.07, 10.19], [0.68, 3.61, 8.39], [9.81, 8.08, 0.59], [6.3, 1.73, 4.8], [1.14, 1.64, 9.63], [4.57, 10.05, 7.88], [3.67, 9.05, 10.52], [2.78, 9.88, 5.27], [9.2, 9.84, 2.17], [5.15, 10.76, 3.76], [10.9, 2.82, 4.76], [6.09, 7.55, 10.68], [0.11, 0.1, 6.01], [3.19, 6.95, 5.05], [4.86, 5.38, 8.94], [6.09, 7.82, 4.22], [4.03, 0.56, 10.11], [8.87, 1.57, 2.89], [10.97, 6.91, 5.84], [7.22, 3.43, 1.27], [9.49, 9.58, 5.09], [7.29, 9.0, 6.81], [10.69, 10.65, 9.03], [6.6, 3.57, 7.4], [0.96, 5.32, 3.66], [4.7, 1.92, 2.44], [5.93, 2.92, 10.12], [9.51, 4.45, 6.86], [7.69, 6.46, 1.83]]}}, "density": {"method": "The volume that VASP's r²SCAN+rVV10 gave after the learned potential's quench.", "known_error": "It was 4% from the measured density (root mean square) in 45 oxide glasses and dense films.", "g_per_cm3": 2.33}, "thermal_conductivity": {"method": "Calculated by the harmonic theory of Allen and Feldman, in r²SCAN+rVV10 without spin, by our plane-wave PAW DFT code. That relaxed the cell's atoms again at its volume, to 0.003 eV/Å, and found its force constants by perturbation theory, at 500 eV and Γ. They were interpolated to 4×4×4 wavevectors, with the long-ranged forces of the Born charges. A mode's diffusivity sums its couplings to the others by the heat flux, and we gave that sum's delta function a Gaussian's standard deviation of 1.5 meV, which is four spacings of the lower half of the modes. The modes have Bose–Einstein statistics, and the structure is frozen at every temperature. Anharmonicity, the long free paths of sound waves, any electrons' heat and a film's interfaces are left out.", "known_error": "It usually reads low, and it failed its check on films. For about 55 bulk oxide glasses at room temperature, it gave a median 0.8 of the measured value, and 0.65 to 1.1 for eight in ten. About a quarter of those were measured as diffusivities, which we multiplied by our own heat capacities. For 19 oxide and nitride films the median was 0.8 too, but that range was 0.5 to 1.6, and it predicted the changes between one laboratory's films no better than assuming none. In–Zn and In–Ga–Zn oxides read 0.45 to 0.75, and no oxide of Hf or Zr could be checked. Other temperatures are nearly unchecked, and the cold values can be much lower still, as Si₃N₄'s was at 100 K.", "at_300_k_w_per_m_k": 0.897, "along_x_y_and_z_at_300_k_w_per_m_k": [0.949, 1.02, 0.719], "by_temperature_w_per_m_k": {"100 K": 0.451, "150 K": 0.624, "200 K": 0.744, "250 K": 0.832, "300 K": 0.897, "400 K": 0.987, "500 K": 1.04, "600 K": 1.08}}, "dielectric_response": {"method": "Perturbation theory in r²SCAN+rVV10 by our DFT code, on a shifted 2×2×2 mesh, with the ions' part from the harmonic modes at Γ. One soft mode can dominate that part in a cell.", "known_error": "These weren't themselves checked against measurements. In 356 oxide cells both constants were a median 2% above those of a method in VASP, whose static constant erred by about 25% against measured oxides. That one was 1.6 to 1.8 times too high for five of nine films with much La or Zr, and only 0.4 to 0.6 of the four highest measured constants, those of Nb₂O₅, SrTa₂O₆, LaLuO₃ and a bismuth borate.", "electronic_dielectric_constant": 2.2, "static_dielectric_constant": 4.82, "mean_born_charges_e": {"K": 1.2, "O": -1.62, "Si": 3.2}}, "run_times": ["r²SCAN+rVV10 relaxation, perturbation theory with a field and Allen–Feldman sums in our DFT code (99 atoms): 400 s on 16 vCPUs (AMD EPYC)."]}